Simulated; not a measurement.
{"material": "perovskite CaTiO₃ with 2 In for Ti and 1 O vacancy in 8 formula units, in the lowest arrangement found, stress-free", "wanted": "its permittivity, soft modes and gap, as a capacitor's dielectric", "series": ["perovskite ATiO₃ with 2 In for Ti and 1 O vacancy in 8 formula units, in the lowest arrangement found, stress-free: A changes", "perovskite CaTiO₃ with 2 M for Ti and 1 O vacancy in 8 formula units, in the lowest arrangement found, stress-free: M changes"], "method": "Plane-wave PAW DFT in VASP 6.6.1 (a patched build, r10), at 0 K and without spin, in a neutral periodic cell, Ca₈Ti₆In₂O₂₃. It has a cutoff of 600 eV, mostly the GW potentials, a correction for Pulay stress, and 8 k-points, moved a quarter of a step off Γ. The learned potential PET-MAD relaxed all 11 distinct arrangements of the added and missing atoms. It then searched for distortions from 188 shaken starts, and PBEsol relaxed its lowest 7 minima and went on from the lowest. The arrangements had two searches, of which the second and longer favoured symmetric ones, and replaced the first only if PBEsol put it 3 meV per formula unit lower. Each functional relaxed the atoms and the lattice itself, and went on downhill wherever a vibration at Γ was unstable, alone or with a strain, whose stiffness was taken from the learned potential. So only distortions with this cell's period were tried. PBEsol then relaxed the cell again from forms in which some or all of its oppositely polarised chains of octahedra were made parallel. None ended in another form of this phase that was clearly lower. Force constants are by central differences: along all 114 directions in PBEsol, and along the soft and polar ones (18 in r²SCAN+rVV10 and 19 in the LDA) in the others, with PBEsol's between the rest. Optical permittivities and Born charges are by perturbation theory, which VASP doesn't have for meta-GGAs. So each permittivity that is labelled r²SCAN+rVV10 has that functional's structure and forces, but PBEsol's optical part and Born charges on that structure. For fields of 1 MV/cm, the atoms are relaxed at fixed strain under the field's forces on their zero-field Born charges, with the symmetry that the field leaves. Gaps are on a finer mesh through Γ. A hybrid's is for the r²SCAN+rVV10 structure, as PBEsol's gap there plus the hybrid's change from it on a coarse mesh. The dielectric-dependent hybrid is PBE0 with its share of exact exchange set to 1 over PBEsol's mean optical permittivity there.", "definitions": "Permittivities are relative and at fixed strain, for one domain with classical ions at 0 K, and have no part from moving walls, hopping defects or carriers. a, b and c are the conventional axes of the ideal perovskite structure, as this cell deforms them. Where it shears them, values along a, b and c are along the three perpendicular directions that lie nearest to them. A mean is a third of the trace. A numerical range is for every force constant being 0.1 eV/Å² stiffer or softer, and a permittivity is given as over a value where a direction that carries a dipole is too flat to resolve. The permittivity between two fields is the change in electric displacement over the change in field, each applied to the relaxed cell. An axis's soft mode is the lowest transverse vibration that gives at least a tenth of the ions' permittivity along it, or else the one that gives most. Where several give about a tenth, a slight change in the forces can change which that is. A negative frequency is an imaginary one. A polar distortion is one that allows a polarisation which the ions on their ideal sites wouldn't, and may be only a dopant's off-centring. Shifts are from the nearest ideal sites, less the anions' mean shift. Their polarisation has no part from the electrons, and includes that of the atoms that move around a dopant or vacancy, which isn't ferroelectricity. Space groups hold within 0.012 Å, and coordinations are Hoppe's effective ones. A cell's framework is the bonds of the cations on Ti's sites, up to 1.3 times each one's mean length. The cell counts as its phase while it keeps most of the ideal framework's bonds, gains few others, and keeps roughly its shape, so it may be tilted, distorted, or rebuilt around a dopant.", "known_errors": ["Against measurements, where the first method is judged by marks that were set beforehand. In these checks alone, a cell with any polar distortion counts as having a 1/ε of 0, since none of the measured crystals is ferroelectric.", "1/ε of titanates and KTaO₃ at room temperature, in r²SCAN+rVV10, PBEsol and the LDA: 5 values are off by a mean 46%, 61% and 32%, or with signs −43%, −61% and −12% (mark 20%). That misses. Scored again afterwards, with each polar cell's own permittivity: 5 values are off by a mean 36%, 42% and 32%, or with signs −33%, −41% and −12%.", "1/ε of rutile, titanates and BaZrO₃ under 50 K, in r²SCAN+rVV10, PBEsol and the LDA: 6 values are off by a mean 32%, 49% and 31%, or with signs −27%, −49% and −2.7% (mark 20%). That misses.", "1/ε between undoped oxides or their axes, in r²SCAN+rVV10, PBEsol and the LDA: 20 changes are off by 23%, 24% and 26% of their mean size (mark 50%); the sign is right in 20, 20 and 20 of 20 (mark 80%). That passes. Scored again afterwards, with each polar cell's own permittivity: 20 changes are off by 24%, 26% and 26% of their mean size; the sign is right in 20, 19 and 20 of 20.", "1/ε with doping or alloying, in rutile, perovskites and MgO, where Al in rutile has only a sign, in r²SCAN+rVV10, PBEsol and the LDA: 7 changes are off by 132%, 122% and 136% of their mean size (mark 50%); the sign is right in 8, 5 and 7 of 10 (mark 80%). That misses. Scored again afterwards, with each polar cell's own permittivity: 7 changes are off by 62%, 72% and 63% of their mean size; the sign is right in 8, 6 and 7 of 10.", "Whether a crystal, alloy or strained film is ferroelectric when cold, in r²SCAN+rVV10, PBEsol and the LDA: it's right in 17, 15 and 17 of 19 (mark 80%). That passes.", "SrTiO₃'s permittivity between ±1 MV/cm at room temperature, from a fit that is probably extrapolated, and which of two directions in rutile a field lowers more, in r²SCAN+rVV10, PBEsol and the LDA: 1 value is off by 39%, 54% and 17%, or with signs 39%, 54% and 17% (mark 30%); the sign is right in 1, 1 and 1 of 1 (mark 100%). That misses.", "Undoped oxides' soft modes at room temperature, in r²SCAN+rVV10, PBEsol and the LDA: 11 values are off by a mean 17%, 27% and 15%, or with signs −14%, −27% and −9% (mark 15%). That misses.", "Undoped oxides' lattice constants at room temperature, in r²SCAN+rVV10, PBEsol and the LDA: 12 values are off by a mean 0.2%, 0.3% and 1.2%, or with signs −0.2%, −0.3% and −1.2% (mark 0.5%). That passes.", "Undoped oxides' optical permittivity, which for the first method is PBEsol's on its structure, in r²SCAN+rVV10, PBEsol and the LDA: 7 values are off by a mean 15%, 16% and 15%, or with signs 15%, 16% and 15% (mark 10%). That misses.", "Undoped oxides' gaps, mostly optical ones, in HSE06, the dielectric-dependent hybrid, r²SCAN+rVV10, PBEsol and the LDA: 18 values are off by a mean 8%, 6%, 29%, 42% and 40%, or with signs −2.6%, 3.0%, −29%, −42% and −40% (mark 10%); 11 changes are off by 38%, 20%, 38%, 48% and 43% of their mean size (mark 50%); the sign is right in 10, 11, 10, 9 and 10 of 11 (mark 80%). That passes.", "Undoped CaTiO₃'s permittivity in r²SCAN+rVV10 is about 290 to 590 along its axes, against a measured 170 at room temperature (quoted by Železný and others).", "A ferroelectric cell's permittivity is that of one frozen domain. So a dopant or strain that makes it more polar can lower it here, and yet raise it at room temperature, by bringing the Curie point nearer. No such permittivity has a check against measurements.", "A finer k-mesh moved a soft mode's force constant by up to 0.1 eV/Å² in rutile, anatase and SrTiO₃, which is about 3% of a permittivity of 100, and 30% of one of 1,000. Equivalent axes can differ by as much. Four cases were repeated whole on finer meshes, which moved their gaps by under 1%.", "In the first 63 repeats in Quantum ESPRESSO, with other potentials, PBEsol's 1/ε differed by a median 3%. Soft crystals differed more: KTaO₃'s permittivity was about 330 here and 2,500 there, and BaO's 109 and 75.", "A doped cell is one arrangement, and not an average over them. So the arrangement, and the cell's shape, can decide the sign of a change, and of a trend with the share.", "The learned potential slightly favours polar forms. Of the first 135 cells that were searched again from another seed, two ended lower, by 1 and 4 meV per formula unit. "], "doubts": ["Some of these results are doubtful; see the notes after them."], "static_permittivity_along_a_b_c": {"r²SCAN+rVV10": [78.3, 72.1, 52.6], "PBEsol": [70.7, 67.7, 48.8], "LDA": [66.1, 67.5, 65.3]}, "mean_static_permittivity": {"r²SCAN+rVV10": 67.7, "PBEsol": 62.4, "LDA": 66.3}, "principal_static_permittivities": {"r²SCAN+rVV10": [52.2, 72.4, 78.4], "PBEsol": [48.4, 67.1, 71.7], "LDA": [61.4, 65.9, 71.7]}, "optical_permittivity_along_a_b_c": {"PBEsol on the r²SCAN+rVV10 structure": [5.45, 5.25, 5.32], "PBEsol": [5.42, 5.22, 5.3], "LDA": [5.5, 5.3, 5.39]}, "along a (the most polarisable axis in PBEsol)": {"static_permittivity's_numerical_range": {"r²SCAN+rVV10": [74.0, 83.5], "PBEsol": [67.0, 75.2], "LDA": [63.3, 69.4]}, "permittivity_between_fields_of_±1_MV_per_cm": {"r²SCAN+rVV10": 84.2, "PBEsol": 86.0, "LDA": 67.0}, "polarisation_gained_in_each_field_uC_per_cm2": {"r²SCAN+rVV10": [9.69, 5.03], "PBEsol": [10.37, 4.68], "LDA": [7.01, 4.68]}, "energy_stored_in_each_field_J_per_cm3": {"r²SCAN+rVV10": [4.91, 2.3], "PBEsol": [5.62, 2.16], "LDA": [3.62, 2.18]}}, "soft_mode_along_a_b_c_per_cm": {"r²SCAN+rVV10": [98, 95, 80], "PBEsol": [76, 106, 76], "LDA": [103, 109, 67]}, "its_share_of_the_ions'_permittivity": {"r²SCAN+rVV10": [0.19, 0.15, 0.14], "PBEsol": [0.13, 0.22, 0.13], "LDA": [0.11, 0.27, 0.18]}, "the_cell's_lowest_and_highest_optical_vibration_per_cm": {"PBEsol": [70, 822]}, "gap_eV": {"r²SCAN+rVV10": 2.72, "PBEsol": 2.38, "LDA": 2.29, "HSE06": 3.86, "dielectric-dependent hybrid": 4.03}, "dielectric-dependent_hybrid's_share_of_exact_exchange": 0.187, "space_group": {"r²SCAN+rVV10": "P1, with a polar distortion", "PBEsol": "P1, with a polar distortion", "LDA": "P1, with a polar distortion"}, "a_b_c_A": {"r²SCAN+rVV10": [3.841, 3.872, 3.888], "PBEsol": [3.837, 3.872, 3.885], "LDA": [3.8, 3.826, 3.842]}, "angles_deg": {"r²SCAN+rVV10": [90.0, 91.3, 89.9], "PBEsol": [90.0, 91.4, 89.9], "LDA": [90.0, 91.6, 89.9]}, "volume_per_formula_unit_A3": {"r²SCAN+rVV10": 57.8, "PBEsol": 57.71, "LDA": 55.84}, "mean_polar_shift_of_Ti_along_a_b_c_A": {"r²SCAN+rVV10": [-0.034, 0.051, 0.006], "PBEsol": [-0.04, 0.055, 0.006], "LDA": [-0.031, 0.05, 0.008]}, "polarisation_of_the_ions'_shifts_by_formal_charges_uC_per_cm2": {"r²SCAN+rVV10": 7.6, "PBEsol": 8.4, "LDA": 7.3}, "mean_angle_at_the_anions_that_join_octahedra_deg": {"r²SCAN+rVV10": 150.4, "PBEsol": 149.8, "LDA": 149.4}, "what_explains_them_in_r²SCAN+rVV10": {"by_element": {"Ca": {"mean_bond_A": 2.434, "shortest_bond_A": 2.294, "coordination": 6.8, "largest_shift_A": 0.4, "mean_PBEsol_born_charge_along_a_b_c_e": [2.4, 2.49, 2.43]}, "In": {"mean_bond_A": 2.113, "shortest_bond_A": 2.073, "coordination": 5.4, "largest_shift_A": 0.1, "mean_PBEsol_born_charge_along_a_b_c_e": [3.84, 3.24, 4.04]}, "Ti": {"mean_bond_A": 1.938, "shortest_bond_A": 1.779, "coordination": 5.5, "largest_shift_A": 0.2, "mean_PBEsol_born_charge_along_a_b_c_e": [6.18, 5.78, 5.8]}, "O": {"largest_shift_A": 0.8, "mean_PBEsol_born_charge_along_a_b_c_e": [-2.78, -2.66, -2.71]}}, "framework's_bonds": {"ideal": 46, "lost": 0, "new": 0}, "cations_on_the_sites_beside_each_anion_vacancy": ["In Ti"], "valence_edge": {"over_the_mean_potential_at_the_oxygen_cores_eV": 122.02, "elements'_shares": {"O": 0.9, "In": 0.06}}, "conduction_edge": {"over_the_mean_potential_at_the_oxygen_cores_eV": 124.74, "elements'_shares": {"Ti": 0.9, "O": 0.06}}}, "changes": {"from": "perovskite CaTiO₃, stress-free", "1000 over the mean static permittivity": {"r²SCAN+rVV10": 12.8, "PBEsol": 15.8, "LDA": 9.9, "methods_agree_on_the_sign": "yes", "note": "In PBEsol this change is only an estimate, since a direction in the cell that it's compared with is too flat to resolve. With a force constant of 0.02 eV/Å² there, 1000 over that cell's permittivity is 0.2, but it could be from 0 to 0.9."}, "the permittivity between fields of ±1 MV/cm along the most polarisable axis": {"r²SCAN+rVV10": -106.8, "PBEsol": -122.0, "LDA": -82.0, "methods_agree_on_the_sign": "yes"}, "the gap, in eV": {"r²SCAN+rVV10": -0.12, "PBEsol": -0.05, "LDA": -0.13, "HSE06": -0.11, "dielectric-dependent hybrid": 0.17, "methods_agree_on_the_sign": "no"}}, "r²SCAN+rVV10_structure": {"cell_A": [[7.681, 0.005, -0.088], [0.005, 7.743, 0.0], [-0.088, 0.0, 7.776]], "fractional_positions": {"Ca": "0.9930 0.9905 0.0069; 0.9669 0.0014 0.5250; 0.0169 0.5115 0.9649; 0.0451 0.5159 0.4940; 0.4513 0.0086 0.9963; 0.4770 0.0084 0.5349; 0.5166 0.4915 0.9769; 0.5109 0.4986 0.4858", "In": "0.2426 0.2405 0.2460; 0.7525 0.7413 0.2557", "Ti": "0.2405 0.2577 0.7454; 0.2516 0.7476 0.2430; 0.2479 0.7548 0.7414; 0.7540 0.2695 0.2659; 0.7501 0.2493 0.7623; 0.7401 0.7510 0.7480", "O": "0.2050 0.2010 0.9793; 0.9663 0.1529 0.2651; 0.3292 0.9792 0.2743; 0.2907 0.2928 0.5072; 0.9961 0.2951 0.6984; 0.2217 0.0003 0.7027; 0.2141 0.7885 0.9984; 0.0147 0.8017 0.3007; 0.1810 0.5047 0.2189; 0.2931 0.7060 0.5081; 0.9996 0.7218 0.7106; 0.2719 0.5020 0.7945; 0.7949 0.3018 0.9935; 0.5228 0.2629 0.1859; 0.7036 0.2034 0.4927; 0.5011 0.2213 0.7865; 0.7938 0.0124 0.7817; 0.7982 0.7337 0.9933; 0.4930 0.6736 0.2130; 0.7966 0.4869 0.3273; 0.7045 0.8129 0.5100; 0.4991 0.7951 0.7925; 0.7019 0.5118 0.7229"}}, "notes_on_the_results": {"doubts": ["In PBEsol a field of 1 MV/cm polarises it over 50% more than its static permittivity would, so it's probably driven into or near another form, and may not come back.", "In r²SCAN+rVV10, PBEsol and the LDA the cell is polar, so its permittivity may be a frozen ferroelectric's, and far from that at room temperature."]}, "run_times": ["a search with the learned potential PET-MAD (39 atoms): 285 s on 16 vCPUs (AMD EPYC).", "a search with the learned potential PET-MAD (39 atoms): 467 s on 32 vCPUs (AMD EPYC).", "PBEsol relaxation in VASP, 21 runs (39 atoms): 205 to 1,275 s each on 32 vCPUs (AMD EPYC, Intel Xeon).", "PBEsol forces on displaced atoms in VASP, 13 runs (39 atoms): 1,219 to 3,177 s each on 32 vCPUs (AMD EPYC, Intel Xeon).", "r²SCAN+rVV10 relaxation in VASP (39 atoms): 858 s on 32 vCPUs (AMD EPYC).", "PBEsol permittivity and Born charges by perturbation theory in VASP, 2 runs (39 atoms): 2,389 to 3,607 s each on 32 vCPUs (AMD EPYC, Intel Xeon).", "r²SCAN+rVV10 forces on displaced atoms in VASP, 7 runs (39 atoms): 887 to 1,684 s each on 32 vCPUs (AMD EPYC, Intel Xeon).", "r²SCAN+rVV10 relaxation under constant forces in VASP, 3 runs (39 atoms): 894 to 1,570 s each on 32 vCPUs (AMD EPYC, Intel Xeon).", "PBEsol relaxation under constant forces in VASP, 2 runs (39 atoms): 587 to 855 s each on 32 vCPUs (AMD EPYC).", "LDA relaxation in VASP (39 atoms): 482 s on 32 vCPUs (AMD EPYC).", "LDA forces on displaced atoms in VASP, 3 runs (39 atoms): 546 to 2,638 s each on 32 vCPUs (AMD EPYC).", "LDA permittivity and Born charges by perturbation theory in VASP (39 atoms): 1,510 s on 32 vCPUs (AMD EPYC).", "LDA relaxation under constant forces in VASP, 2 runs (39 atoms): 269 to 320 s each on 32 vCPUs (AMD EPYC, Intel Xeon).", "r²SCAN+rVV10 levels on a fine mesh in VASP (39 atoms): 611 s on 32 vCPUs (Intel Xeon).", "PBEsol levels on a fine mesh in VASP, 2 runs (39 atoms): 449 to 493 s each on 32 vCPUs (AMD EPYC, Intel Xeon).", "LDA levels on a fine mesh in VASP (39 atoms): 537 s on 32 vCPUs (AMD EPYC).", "HSE06 single point in VASP (39 atoms): 1,125 s on 32 vCPUs (Intel Xeon).", "dielectric-dependent hybrid single point in VASP (39 atoms): 707 s on 32 vCPUs (AMD EPYC)."]}